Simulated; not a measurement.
{"property": "binding energies and charge levels of a defect pair", "host": "monoclinic ZrO₂", "formula": "ZrO2", "space_group": "P2_1/c", "defect": "F on a site of O next to Y on a site of Zr", "symbol": "F_O–Y_Zr", "method": "The defects' values and the gaps are calculated by DFT, and not measured. The main ones are the hybrid HSE06's, with PBE0's and r²SCAN's beside them where those were obtained. The program is the DFT code, a plane-wave PAW code, at 420 eV, with one mean-value k-point in each supercell. In every functional the cell is held at r²SCAN's lattice, and the host's sites and the distances between them are r²SCAN's. At each charge r²SCAN relaxed many starts in the small cell (sites, bonds made or broken, spins and random moves), and the best of those in the main cell. HSE06 then relaxed the best few at the charges that might be stable, with further starts where a carrier might settle on one atom. PBE0, whose gap is wider, relaxed HSE06's lowest states again. Charged cells have Kumagai and Oba's correction (Phys. Rev. B 89, 195205), by our own code, with the static permittivity. Band edges are the perfect crystal's in the same functional, a hybrid's from a coarse mesh plus r²SCAN's change to a fine one, and they aren't shifted to the measured gap. As a check of the size, r²SCAN's lowest structures were relaxed again in the large cell. There is no spin–orbit coupling, dispersion term or vibrational energy. Each run's spin is collinear and fixed. Open shells with no net spin were tried only on dangling bonds in a covalent crystal, or where some moments had turned over by themselves. Holes on separate anions were mostly tried only with parallel spins, so their net spin is undecided.", "known_error": "Against 60 measured levels of pairs, most of them in Si and none a deep one in an oxide, this method's HSE06 missed by 0.09 eV on average and by at most 0.42, so close levels or spins may be in the wrong order, and 14 of the 60 came out metastable or at or beyond a band's edge. Against 18 measured binding energies HSE06 missed by 0.21 eV on average and by at most 0.74, nearly always binding too strongly. Other functionals' values weren't checked against measurements. Levels in wide-gap oxides and nitrides are probably less sure, since they move with the share of exact exchange. The large cell moved about 95% of r²SCAN's levels and bindings by 0.09 eV or less, though it tends to move a layered host's further. Searching 61 defects again, with three times the random moves, found a lower state in HSE06 for 5 of them, by 0.2 to 0.5 eV, and at 7 of 183 stable charges.", "definitions": "The two parts are nearest neighbours of their kinds of site, and an interstitial lies beside its partner or on an atom beside it. A binding energy is the separate parts' energy less the pair's, so it's positive where they attract. At a fixed charge the parts share it in the cheapest way that their counted states allow, which may leave a hole (h⁺) or an electron (e⁻) to the crystal. At a given Fermi level each has its own stable charge, and electrons come and go at that level. A neutral defect is the lowest of its neutral state and its charged ones with their carriers given to the crystal, at the band's edge or self-trapped. Each charge has the lowest sites, shape and spin that were found for it, so a level may join states on unlike sites. Levels are thermodynamic. Stable charges, structures and unlabelled values are HSE06's. A level at or just beyond an edge is of a localised state, and may lie inside the real gap, above all where HSE06's is too narrow. Another functional's values are for the same charges, from its own valence band, and may lie outside its own gap. They're left out where no such state was obtained in it, or its lowest isn't counted. A state isn't counted if a carrier has over 30% of its weight spread on the far half of the atoms, so shallow, hydrogen-like levels are missing, and such a donor or acceptor shows as charged across the gap. Nor is one in which the host breaks down at an extreme charge, by joining its anions with more holes than the parts bring or by further atoms leaving their sites, though most that have a milder charge's shape do count, as do most pairs with v_O at +2. Such states weren't searched in full. A state's energy is its cell's less the perfect cell's, with its electrons exchanged at the valence band's top and no reservoir for its atoms. Its nearest atoms are in Å from its middle. An atom's moment is the spin in its share of the cell, which can be a neighbour's dangling bond's. A small v is a vacancy.", "notes_with_values_in_HSE06_unless_they_name_another_method": ["Some of these results are doubtful; see the notes after them."], "band_gap_eV": {"HSE06": 5.21, "PBE0": 5.97, "r2SCAN": 4.16}, "binding_energies": {"at_fixed_charge": [{"reaction": "F_O(+1) + Y_Zr(0) → F_O–Y_Zr(+1)", "binding_eV": {"HSE06": 0.23, "PBE0": 0.23}}, {"reaction": "F_O(+1) + Y_Zr(-1) → F_O–Y_Zr(0)", "binding_eV": {"HSE06": 0.44, "PBE0": 0.44, "r2SCAN": 0.43, "r2SCAN_in_the_large_cell": 0.44}}, {"reaction": "F_O(0) + Y_Zr(-1) → F_O–Y_Zr(-1)", "binding_eV": {"HSE06": 0.33, "PBE0": 0.34}}], "by_fermi_level_in_HSE06": [{"fermi_level": "the host's own trapped hole's", "reaction": "F_O(+1) + Y_Zr(+1) + e⁻ → F_O–Y_Zr(+1)", "doubt": "Undecided, since in HSE06 it would move by -1.0 eV with the rearranged states that aren't counted.", "binding_eV": {"HSE06": 0.1}}, {"fermi_level": "mid-gap", "reaction": "F_O(+1) + Y_Zr(-1) → F_O–Y_Zr(0)", "binding_eV": {"HSE06": 0.44}}, {"fermi_level": "the conduction band's bottom", "reaction": "F_O(0) + Y_Zr(-1) → F_O–Y_Zr(-1)", "binding_eV": {"HSE06": 0.33}}], "between_neutral_defects_in_HSE06": {"binding_eV": {"HSE06": 5.03}, "with_their_carriers_in_the_crystal": []}, "further_apart_in_r2SCAN": {"charge": 0, "about": "Some pairings beyond nearest neighbours, on the nearest pair's kinds of site, each relaxed once at its spin, with no search. A negative energy means that it's bound more strongly.", "pairings": [{"sites_apart_Å": 3.61, "energy_above_the_nearest_pair_eV": {"r2SCAN": 0.26}}, {"sites_apart_Å": 3.75, "energy_above_the_nearest_pair_eV": {"r2SCAN": 0.29}}, {"sites_apart_Å": 3.96, "energy_above_the_nearest_pair_eV": {"r2SCAN": 0.26}}, {"sites_apart_Å": 4.31, "energy_above_the_nearest_pair_eV": {"r2SCAN": 0.29}}, {"sites_apart_Å": 4.57, "energy_above_the_nearest_pair_eV": {"r2SCAN": 0.28}}, {"sites_apart_Å": 4.81, "energy_above_the_nearest_pair_eV": {"r2SCAN": 0.26}}, {"sites_apart_Å": 4.91, "energy_above_the_nearest_pair_eV": {"r2SCAN": 0.3}}, {"sites_apart_Å": 5.02, "energy_above_the_nearest_pair_eV": {"r2SCAN": 0.3}}]}}, "stable_charges_in_HSE06": [1, 0, -1], "charge_transition_levels": [{"transition": "(+1/0)", "above_valence_band_eV": {"HSE06": 0.27, "PBE0": 0.65}, "below_conduction_band_in_HSE06_eV": 4.94}, {"transition": "(0/-1)", "above_valence_band_eV": {"HSE06": 5.18, "PBE0": 5.58}, "below_conduction_band_in_HSE06_eV": 0.03}], "parts_alone": {"F_O": {"stable_charges_in_HSE06": [1, 0], "charge_transition_levels": [{"transition": "(+1/0)", "above_valence_band_eV": {"HSE06": 5.07, "PBE0": 5.48}, "below_conduction_band_in_HSE06_eV": 0.14}]}, "Y_Zr": {"stable_charges_in_HSE06": [1, 0, -1], "charge_transition_levels": [{"transition": "(+1/0)", "above_valence_band_eV": {"HSE06": 0.31, "PBE0": 0.68}, "below_conduction_band_in_HSE06_eV": 4.9}, {"transition": "(0/-1)", "above_valence_band_eV": {"HSE06": 0.48, "PBE0": 0.86}, "below_conduction_band_in_HSE06_eV": 4.73}]}}, "states": [{"method": "HSE06", "charge": 1, "stable_for_fermi_levels_eV": [0.0, 0.27], "net_spin_μB": 1, "structure": "One F lies on a 3-fold site of O, with 2 Zr at 2.13 to 2.29 Å, 1 Y at 2.23 Å and 3 O at 2.52 to 2.76 Å. One Y lies on a 7-fold site of Zr, with 6 O at 2.17 to 2.40 Å and 1 F at 2.23 Å. Those two atoms are 2.23 Å apart. Its largest moments, in μB, are 0.81 on O.", "energy_eV": {"HSE06": 93.305}, "of_which_Kumagai_Oba_correction_eV": 0.069, "nearest_atoms": ["F -0.65 -0.84 0.33", "Y 0.65 0.84 -0.33", "Zr -2.44 -1.97 0.07", "O -1.23 1.85 -0.73", "O 1.36 2.30 1.13", "O 1.77 2.33 -1.61", "O 2.17 -0.45 -1.43", "Zr 0.21 -1.51 2.35", "O 1.69 -0.37 1.34", "O -0.28 -0.06 -2.36", "O -1.55 -2.56 1.94", "O -1.13 -3.37 -0.65", "O -1.00 0.03 2.96", "O -2.98 -0.42 -1.33", "O -3.40 -0.36 1.30", "O 1.26 -3.01 1.05"], "next_state_found": {"method": "HSE06", "higher_by_eV": {"HSE06": 0.05}, "net_spin_μB": 1, "structure": "One F lies on a 3-fold site of O, with 2 Zr at 2.15 to 2.30 Å, 1 Y at 2.26 Å and 4 O at 2.49 to 2.74 Å. One Y lies on a 7-fold site of Zr, with 6 O at 2.16 to 2.35 Å and 1 F at 2.26 Å. Those two atoms are 2.26 Å apart. Its largest moments, in μB, are 0.81 on O."}}, {"method": "HSE06", "charge": 0, "stable_for_fermi_levels_eV": [0.27, 5.18], "net_spin_μB": 0, "structure": "One F lies on a 3-fold site of O, with 2 Zr at 2.13 to 2.27 Å, 1 Y at 2.24 Å and 3 O at 2.50 to 2.76 Å. One Y lies on a 7-fold site of Zr, with 6 O at 2.17 to 2.34 Å and 1 F at 2.24 Å. Those two atoms are 2.24 Å apart.", "energy_eV": {"HSE06": 93.576}, "of_which_Kumagai_Oba_correction_eV": 0, "nearest_atoms": ["F -0.66 -0.83 0.38", "Y 0.66 0.83 -0.38", "Zr -2.43 -1.96 0.07", "O -1.23 1.85 -0.68", "O 1.36 2.31 1.13", "O -0.21 0.00 -2.30", "O 1.79 2.35 -1.61", "Zr 0.21 -1.50 2.36", "O 2.25 -0.44 -1.39", "O 1.69 -0.37 1.35", "O -1.55 -2.56 1.95", "O -1.01 0.03 2.98", "O -1.12 -3.35 -0.66", "O -3.00 -0.43 -1.32", "O -3.40 -0.35 1.30", "O 1.26 -3.00 1.06"], "next_state_found": {"method": "HSE06", "higher_by_eV": {"HSE06": 0.08}, "net_spin_μB": 0, "structure": "One F lies on a 3-fold site of O, with 2 Zr at 2.15 to 2.26 Å, 1 Y at 2.21 Å and 4 O at 2.44 to 2.75 Å. One Y lies on a 7-fold site of Zr, with 6 O at 2.18 to 2.33 Å and 1 F at 2.21 Å. Those two atoms are 2.21 Å apart."}}, {"method": "HSE06", "charge": -1, "stable_for_fermi_levels_eV": [5.18, 5.21], "net_spin_μB": 1, "structure": "One F lies on a 3-fold site of O, with 2 Zr at 2.18 to 2.24 Å, 1 Y at 2.24 Å and 4 O at 2.51 to 2.78 Å. One Y lies on a 7-fold site of Zr, with 6 O at 2.16 to 2.34 Å and 1 F at 2.24 Å. Those two atoms are 2.24 Å apart. Its largest moments, in μB, are 0.33 on Zr.", "energy_eV": {"HSE06": 98.751}, "of_which_Kumagai_Oba_correction_eV": 0.061, "nearest_atoms": ["F -0.64 -0.84 0.37", "Y 0.64 0.84 -0.37", "O -1.24 1.87 -0.67", "Zr -2.47 -2.00 0.10", "O 1.35 2.33 1.13", "Zr 0.20 -1.47 2.35", "O -0.21 0.03 -2.30", "O 1.77 2.38 -1.60", "O 2.24 -0.41 -1.39", "O 1.69 -0.34 1.35", "O -1.57 -2.54 1.96", "O -1.07 -3.34 -0.71", "O -1.01 0.06 2.97", "O 1.25 -2.98 1.07", "O -3.02 -0.40 -1.34", "O -3.42 -0.29 1.30"], "next_state_found": {"method": "HSE06", "higher_by_eV": {"HSE06": 0.11}, "net_spin_μB": 1, "structure": "One F lies on a 3-fold site of O, with 2 Zr at 2.12 to 2.30 Å, 1 Y at 2.24 Å and 3 O at 2.51 to 2.73 Å. One Y lies on a 7-fold site of Zr, with 6 O at 2.17 to 2.32 Å and 1 F at 2.24 Å. Those two atoms are 2.24 Å apart. Its largest moments, in μB, are 0.21 on Zr and 0.20 on Zr."}}], "search": {"charges_tried": [-2, -1, 0, 1, 2], "r2SCAN_relaxations_in_the_small_cell": 275, "r2SCAN_relaxations_in_the_main_cell": 11, "HSE06_relaxations": 13}, "host_crystal": {"lattice": "relaxed in r²SCAN", "primitive_cell_Å": ["5.1540 0.0000 -0.0098", "0.0000 5.2256 0.0000", "-0.8618 0.0000 5.2606"], "atoms_Å": ["Zr 0.9036 0.2201 1.5249", "Zr 3.3885 5.0055 3.7259", "Zr 3.8195 2.8328 1.0956", "Zr 0.4727 2.3927 4.1552", "O -0.1904 3.8812 2.7459", "O 4.4826 1.3444 2.5049", "O 4.0516 1.2684 5.1352", "O 0.2405 3.9572 0.1156", "O 1.6574 0.8734 3.4432", "O 2.6348 4.3522 1.8076", "O 2.2039 3.4861 4.4379", "O 2.0883 1.7394 0.8129"], "static_permittivity_in_r2SCAN_xx_yy_zz": [22.5, 21.0, 16.8], "supercells": {"small": {"atoms": 72, "nearest_image_Å": 9.6}, "main": {"atoms": 144, "nearest_image_Å": 12.5, "matrix": [[-1, -2, -1], [1, -2, 1], [-2, 1, 1]], "k_point": [0.23, -0.23, 0.208]}, "large": {"atoms": 288, "nearest_image_Å": 16}}}, "notes_on_the_results": {"notes_with_values_in_HSE06_unless_they_name_another_method": ["Y_Zr(+1) has a state in which atoms of the host have joined or left their sites to take the further holes, which isn't counted. It would lie under the less positive charges for a Fermi level below 0.91 eV. The state that is given lies 1.03 eV above it.", "Y_Zr(+2) has a state in which atoms of the host have joined or left their sites to take the further holes, which isn't counted. It would lie under the less positive charges for a Fermi level below 0.67 eV.", "In HSE06 the host traps a hole by itself, 0.17 eV from the band's edge, so a further one that a defect holds no more than 0.05 eV deeper isn't counted."]}, "run_times": ["search of many r²SCAN relaxations, four at a time, in the small cell, 8 runs (72 atoms): 540 to 1,019 s each on 16 vCPUs (AMD EPYC).", "r²SCAN relaxation, in the main cell, 20 runs: 39 to 250 s each on 8 vCPUs (AMD EPYC).", "HSE06 band edges, in the primitive cell (12 atoms): 15 s on 32 vCPUs (AMD EPYC).", "r²SCAN band edges, in the primitive cell, 2 runs (12 atoms): 4 to 33 s each on 32 vCPUs (AMD EPYC).", "HSE06 relaxation, in the main cell, 14 runs: 6 to 28 s each on one H100.", "r²SCAN relaxation, in the large cell, 2 runs: 4 to 5 s each on one H100.", "PBE0 relaxation, in the main cell, 5 runs: 5 to 14 s each on one H100.", "PBE0 band edges, in the primitive cell (12 atoms): 13 s on 32 vCPUs (AMD EPYC)."]}